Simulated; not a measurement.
{"material": "amorphous Si₀.₉Y₀.₁O₁.₉₅ on Ge", "family": "amorphous insulators on silicon, germanium and other cubic channels", "design": {"channel": "Ge", "host": "Si", "guest": "Y", "share": 0.1, "nitrogen": 0}, "what": "one periodic stack of amorphous Si₀.₉Y₀.₁O₁.₉₅ and Ge(001), with two interfaces", "formula": "Y4Ge88O104Si41", "method": "A stack is periodic, with two abrupt interfaces on Ge(001), and has no native oxide, interlayer, hydrogen or fixed charge. The insulator has just enough extra anions to take the electrons of the faces' cut bonds. The insulator was melted and quenched between the faces by the learned potential PET-MAD, with every mass set to 25 u, under restraints that keep the channel whole, its back bonds free of anions, the anions apart and the film unpolarised. Then r²SCAN relaxed it for up to about eight steps at one k-point, with the channel's inner planes held, and lined up the two sides by the potentials at their atoms. The insulator's edges are medians over 6 cells of the glass alone, which PET-MAD quenched and r²SCAN relaxed. They are from PBE0 with 1/ε∞ of exact exchange, in one snapshot of PET-MAD's zero-point and 300 K vibrations. The channel's edges are HSE06's at r²SCAN's lattice, with the valence edge raised as spin–orbit coupling raises r²SCAN's. The code is our DFT code, but for the channel's lattice and spin–orbit shift and the glass's ε∞, which are VASP's.", "check_against_measurements": {"summary": "This method failed its check, against internal photoemission from one group on 12 channels and photoemission from seven groups on silicon. Between channels, a change in the insulator's conduction edge over the channel's valence edge was 0.68 eV off (root mean square), where 0.5 was allowed and predicting no change gives 0.70. A change of insulator was 0.69 eV off for electrons, against 0.64, and 0.87 for holes, against 0.92. Without silica, both were about twice as far off as predicting no change. Against internal photoemission, the conduction edges of insulators other than silica lay 0.5 eV too low on silicon, on average, and 0.5 eV too high on germanium. Barriers for holes were 0.7 eV too high on average, and Al₂O₃'s and HfO₂'s on silicon 0.9 to 2.3 eV too high. Nine of the alloy channels weren't compared, SiGe among them. The channel's gap, which the barrier for electrons subtracts, is unchecked, as are the density, the permittivity and the bonds.", "properties": {}}, "caveats": ["The potential feels no long-range field, and it sets where the ions near the interface end up, and so the interface's dipole. Melting eight pairs again in r²SCAN moved their mean barriers by up to 0.7 eV, and the standard errors leave that out.", "A stack has a gap if r²SCAN gives it over 0.3 eV at its one k-point. The others are averaged in, and the mean is unsound if they are the majority.", "By our own rule, a cell is partly crystallised if its cations' strongest Bragg peak is over half a perfect crystal's. Glassy ones have 0.15 to 0.4 of it, and some lie between.", "The hybrid's gaps of these glasses can miss those of real films by about 2 eV either way. Silica's is 9.9 eV against a measured 8.9 (Afanas'ev and Stesmans, 2000)."], "this_stack": {"electron_barrier_ev": 4.321, "hole_barrier_ev": 3.922, "r2scan_gap_at_one_k_point_ev": 0.179}, "mean_of_all_stacks": {"electron_barrier_ev": 4.234, "hole_barrier_ev": 4.007, "percent_with_a_gap": 60.0}, "partly_crystallised": false, "strongest_bragg_peak_of_the_cations": 0.168, "mean_atom_of_the_channel_faces": {"bonds_to_insulator_anions": 1.938, "bonds_to_insulator_cations": 0.0, "bonds_along_the_face": 0.25, "share_with_under_four_bonds": 0.0}, "largest_force_left_ev_angstrom": 0.221, "quench_ps": 13.8, "structure_from_learned_potential": {"lattice_angstrom": [[11.361, 0.0, 0.0], [0.0, 11.361, 0.0], [0.0, 0.0, 32.071]], "sites_fractional": [["Ge", 0.9903, 0.0329, 0.4558], ["Ge", 0.3052, 0.3077, 0.4363], ["Ge", 0.0412, 0.5481, 0.4467], ["Ge", 0.2637, 0.7649, 0.4451], ["Ge", 0.4912, 0.9772, 0.4375], ["Ge", 0.7578, 0.2537, 0.4402], ["Ge", 0.4649, 0.4585, 0.435], ["Ge", 0.7691, 0.7217, 0.4479], ["Ge", 0.13, 0.3853, 0.402], ["Ge", 0.3842, 0.1331, 0.3984], ["Ge", 0.1245, 0.8892, 0.4022], ["Ge", 0.3786, 0.6301, 0.3997], ["Ge", 0.6345, 0.3842, 0.3967], ["Ge", 0.8816, 0.1274, 0.3956], ["Ge", 0.6457, 0.866, 0.4022], ["Ge", 0.8933, 0.6272, 0.3961], ["Ge", 0.0074, 0.2568, 0.3555], ["Ge", 0.2511, 0.0057, 0.356], ["Ge", 0.0094, 0.7619, 0.3545], ["Ge", 0.2516, 0.507, 0.3547], ["Ge", 0.5098, 0.2541, 0.3536], ["Ge", 0.7541, 0.9992, 0.3551], ["Ge", 0.5088, 0.7515, 0.3564], ["Ge", 0.7585, 0.5073, 0.3538], ["Ge", 0.125, 0.125, 0.31], ["Ge", 0.375, 0.375, 0.31], ["Ge", 0.125, 0.625, 0.31], ["Ge", 0.375, 0.875, 0.31], ["Ge", 0.625, 0.125, 0.31], ["Ge", 0.875, 0.375, 0.31], ["Ge", 0.625, 0.625, 0.31], ["Ge", 0.875, 0.875, 0.31], ["Ge", 0.0, 0.0, 0.2657], ["Ge", 0.25, 0.25, 0.2657], ["Ge", 0.0, 0.5, 0.2657], ["Ge", 0.25, 0.75, 0.2657], ["Ge", 0.5, 0.0, 0.2657], ["Ge", 0.75, 0.25, 0.2657], ["Ge", 0.5, 0.5, 0.2657], ["Ge", 0.75, 0.75, 0.2657], ["Ge", 0.125, 0.375, 0.2214], ["Ge", 0.375, 0.125, 0.2214], ["Ge", 0.125, 0.875, 0.2214], ["Ge", 0.375, 0.625, 0.2214], ["Ge", 0.625, 0.375, 0.2214], ["Ge", 0.875, 0.125, 0.2214], ["Ge", 0.625, 0.875, 0.2214], ["Ge", 0.875, 0.625, 0.2214], ["Ge", 0.0, 0.25, 0.1771], ["Ge", 0.25, 0.0, 0.1771], ["Ge", 0.0, 0.75, 0.1771], ["Ge", 0.25, 0.5, 0.1771], ["Ge", 0.5, 0.25, 0.1771], ["Ge", 0.75, 0.0, 0.1771], ["Ge", 0.5, 0.75, 0.1771], ["Ge", 0.75, 0.5, 0.1771], ["Ge", 0.125, 0.125, 0.1328], ["Ge", 0.375, 0.375, 0.1328], ["Ge", 0.125, 0.625, 0.1328], ["Ge", 0.375, 0.875, 0.1328], ["Ge", 0.625, 0.125, 0.1328], ["Ge", 0.875, 0.375, 0.1328], ["Ge", 0.625, 0.625, 0.1328], ["Ge", 0.875, 0.875, 0.1328], ["Ge", 0.9965, 0.0038, 0.0866], ["Ge", 0.2505, 0.2476, 0.0871], ["Ge", 0.0023, 0.5033, 0.0901], ["Ge", 0.2497, 0.7508, 0.0932], ["Ge", 0.5023, 0.0004, 0.0866], ["Ge", 0.7426, 0.2512, 0.0871], ["Ge", 0.5022, 0.4975, 0.087], ["Ge", 0.7517, 0.752, 0.0861], ["Ge", 0.1237, 0.3794, 0.0457], ["Ge", 0.3887, 0.1384, 0.0418], ["Ge", 0.1339, 0.8744, 0.0494], ["Ge", 0.3754, 0.6336, 0.0507], ["Ge", 0.6178, 0.3709, 0.0383], ["Ge", 0.8695, 0.1323, 0.0414], ["Ge", 0.6267, 0.8724, 0.0402], ["Ge", 0.887, 0.6302, 0.044], ["Ge", 0.9529, 0.3079, 0.0057], ["Ge", 0.2794, 0.9784, 0.0065], ["Ge", 0.0453, 0.7331, 0.0003], ["Ge", 0.2479, 0.5193, 0.0064], ["Ge", 0.5141, 0.2377, 0.9784], ["Ge", 0.7285, 0.0217, 0.9953], ["Ge", 0.4777, 0.7576, 0.9999], ["Ge", 0.7928, 0.4691, 0.0065], ["O", 0.7645, 0.5491, 0.9608], ["O", 0.2876, 0.0879, 0.7404], ["Si", 0.9532, 0.1307, 0.8021], ["O", 0.0224, 0.8236, 0.9555], ["Si", 0.2555, 0.5857, 0.6933], ["O", 0.3107, 0.9051, 0.6925], ["O", 0.5555, 0.6045, 0.6271], ["O", 0.374, 0.1989, 0.9557], ["O", 0.9205, 0.9588, 0.6199], ["O", 0.7146, 0.7611, 0.7179], ["O", 0.4501, 0.1669, 0.8787], ["O", 0.6894, 0.606, 0.471], ["Si", 0.7133, 0.8692, 0.6853], ["O", 0.9662, 0.5729, 0.8187], ["O", 0.0441, 0.8732, 0.6813], ["O", 0.7919, 0.4183, 0.8203], ["O", 0.1479, 0.6757, 0.6984], ["O", 0.5139, 0.4642, 0.4872], ["Si", 0.1489, 0.8665, 0.5207], ["O", 0.0962, 0.6316, 0.8797], ["Si", 0.8748, 0.8877, 0.8267], ["O", 0.9989, 0.1057, 0.6724], ["O", 0.4113, 0.9967, 0.5796], ["O", 0.6964, 0.0331, 0.6182], ["O", 0.2373, 0.9918, 0.8393], ["O", 0.8262, 0.2196, 0.6272], ["Si", 0.7022, 0.1615, 0.6402], ["Si", 0.7329, 0.2919, 0.8115], ["O", 0.5878, 0.9293, 0.6853], ["O", 0.222, 0.4046, 0.8042], ["Si", 0.0226, 0.7332, 0.6886], ["Si", 0.0611, 0.3755, 0.583], ["O", 0.7692, 0.5745, 0.6173], ["O", 0.0625, 0.1479, 0.834], ["O", 0.9728, 0.5601, 0.4967], ["O", 0.6037, 0.1098, 0.9842], ["O", 0.3126, 0.602, 0.8855], ["Si", 0.8112, 0.7259, 0.7521], ["O", 0.7472, 0.822, 0.6378], ["Si", 0.9502, 0.6876, 0.5195], ["O", 0.3736, 0.6498, 0.6764], ["O", 0.2692, 0.8166, 0.4989], ["O", 0.6415, 0.7558, 0.5718], ["Si", 0.2477, 0.3963, 0.756], ["Si", 0.9315, 0.2948, 0.9091], ["O", 0.9428, 0.3181, 0.6884], ["O", 0.1848, 0.9976, 0.9633], ["Si", 0.788, 0.9256, 0.6059], ["O", 0.0347, 0.1788, 0.4732], ["O", 0.9589, 0.7907, 0.8494], ["O", 0.1664, 0.9007, 0.7655], ["Si", 0.8145, 0.0436, 0.5277], ["Si", 0.906, 0.6008, 0.6085], ["O", 0.3798, 0.8743, 0.986], ["Y", 0.4895, 0.833, 0.5456], ["O", 0.1899, 0.9415, 0.5621], ["O", 0.9662, 0.6727, 0.6469], ["O", 0.3996, 0.1763, 0.6744], ["Si", 0.9634, 0.6521, 0.8605], ["Si", 0.6198, 0.238, 0.7241], ["O", 0.399, 0.37, 0.6271], ["O", 0.3555, 0.3089, 0.7443], ["O", 0.1993, 0.4092, 0.5817], ["Si", 0.1231, 0.9035, 0.932], ["O", 0.0707, 0.9865, 0.8952], ["O", 0.8287, 0.954, 0.696], ["O", 0.0733, 0.9523, 0.4918], ["O", 0.0231, 0.3525, 0.8781], ["O", 0.8086, 0.9537, 0.865], ["O", 0.0235, 0.3377, 0.536], ["Si", 0.3443, 0.2251, 0.906], ["O", 0.9133, 0.1384, 0.542], ["O", 0.3857, 0.8685, 0.4316], ["Si", 0.4812, 0.2847, 0.6536], ["O", 0.2809, 0.5251, 0.7375], ["Si", 0.2518, 0.8836, 0.807], ["Si", 0.5819, 0.1288, 0.5027], ["Si", 0.5818, 0.2157, 0.8869], ["Si", 0.7645, 0.513, 0.9109], ["Si", 0.4256, 0.6601, 0.6294], ["O", 0.5709, 0.302, 0.9293], ["O", 0.0468, 0.2674, 0.6154], ["O", 0.8624, 0.6045, 0.8909], ["Si", 0.385, 0.1808, 0.7271], ["O", 0.8389, 0.2989, 0.4851], ["O", 0.5326, 0.9934, 0.4928], ["O", 0.7837, 0.5944, 0.7685], ["O", 0.3528, 0.462, 0.9739], ["O", 0.6635, 0.1044, 0.8963], ["O", 0.942, 0.424, 0.7587], ["O", 0.1391, 0.3413, 0.7295], ["Si", 0.2895, 0.4577, 0.616], ["O", 0.1632, 0.6372, 0.4556], ["O", 0.2803, 0.183, 0.5672], ["O", 0.8005, 0.9258, 0.5555], ["O", 0.8433, 0.0136, 0.479], ["O", 0.9831, 0.4839, 0.5998], ["O", 0.2196, 0.485, 0.6591], ["O", 0.8291, 0.1879, 0.8179], ["Si", 0.5821, 0.5808, 0.505], ["Si", 0.7936, 0.0514, 0.9016], ["O", 0.4237, 0.7925, 0.6121], ["Si", 0.3377, 0.2066, 0.5204], ["O", 0.6362, 0.5254, 0.8928], ["O", 0.3706, 0.8967, 0.7781], ["O", 0.6341, 0.5411, 0.5501], ["Si", 0.9537, 0.2266, 0.6502], ["O", 0.6907, 0.2916, 0.7629], ["O", 0.143, 0.6205, 0.9823], ["Si", 0.6555, 0.6251, 0.5914], ["O", 0.2184, 0.8121, 0.9124], ["O", 0.6296, 0.1749, 0.4578], ["O", 0.2375, 0.7622, 0.8322], ["O", 0.0698, 0.7551, 0.5321], ["O", 0.6275, 0.2795, 0.8449], ["Si", 0.0015, 0.3169, 0.7341], ["O", 0.3104, 0.0683, 0.5068], ["O", 0.9996, 0.286, 0.9544], ["O", 0.8687, 0.7665, 0.4878], ["O", 0.887, 0.1592, 0.9009], ["O", 0.5525, 0.3362, 0.6942], ["O", 0.277, 0.3033, 0.4914], ["O", 0.2199, 0.1671, 0.8926], ["O", 0.9812, 0.1927, 0.7582], ["O", 0.518, 0.1517, 0.7428], ["O", 0.8146, 0.3772, 0.9119], ["O", 0.4812, 0.216, 0.5201], ["O", 0.8928, 0.6715, 0.5647], ["Y", 0.4613, 0.5206, 0.9196], ["Si", 0.9501, 0.9727, 0.6692], ["O", 0.7966, 0.9862, 0.9474], ["O", 0.4941, 0.6904, 0.504], ["O", 0.9394, 0.721, 0.7295], ["Si", 0.2924, 0.0392, 0.5576], ["Si", 0.2224, 0.7075, 0.8785], ["O", 0.7011, 0.1658, 0.6913], ["Si", 0.8702, 0.5024, 0.791], ["Y", 0.4379, 0.9578, 0.6492], ["Si", 0.9538, 0.2413, 0.5092], ["O", 0.8006, 0.8134, 0.7924], ["O", 0.343, 0.5798, 0.5986], ["O", 0.338, 0.3637, 0.8957], ["O", 0.5811, 0.2244, 0.6241], ["Si", 0.2849, 0.9433, 0.7387], ["O", 0.5072, 0.6755, 0.9571], ["O", 0.9383, 0.9893, 0.7995], ["Si", 0.1468, 0.0741, 0.8648], ["Y", 0.1834, 0.4401, 0.8656], ["O", 0.6898, 0.1131, 0.5339]]}, "structure_after_r2scan": {"lattice_angstrom": [[11.361, 0.0, 0.0], [0.0, 11.361, 0.0], [0.0, 0.0, 32.071]], "sites_fractional": [["Ge", 0.9588, 0.0482, 0.4553], ["Ge", 0.2973, 0.3055, 0.4324], ["Ge", 0.0352, 0.5446, 0.4455], ["Ge", 0.2721, 0.7409, 0.4463], ["Ge", 0.4813, 0.9723, 0.4371], ["Ge", 0.7425, 0.249, 0.4403], ["Ge", 0.4569, 0.4502, 0.4318], ["Ge", 0.7419, 0.7143, 0.4456], ["Ge", 0.1216, 0.383, 0.401], ["Ge", 0.3789, 0.1287, 0.3992], ["Ge", 0.1439, 0.8582, 0.401], ["Ge", 0.3788, 0.6211, 0.3965], ["Ge", 0.6295, 0.3809, 0.3958], ["Ge", 0.8708, 0.1284, 0.3936], ["Ge", 0.6361, 0.866, 0.4021], ["Ge", 0.8831, 0.6251, 0.398], ["Ge", 0.0043, 0.2554, 0.3544], ["Ge", 0.2491, 0.0042, 0.3562], ["Ge", 0.0, 0.7566, 0.3547], ["Ge", 0.2462, 0.5027, 0.3535], ["Ge", 0.5054, 0.2486, 0.3533], ["Ge", 0.7477, 0.9934, 0.3541], ["Ge", 0.505, 0.7499, 0.3551], ["Ge", 0.7558, 0.5035, 0.3532], ["Ge", 0.125, 0.125, 0.31], ["Ge", 0.375, 0.375, 0.31], ["Ge", 0.125, 0.625, 0.31], ["Ge", 0.375, 0.875, 0.31], ["Ge", 0.625, 0.125, 0.31], ["Ge", 0.875, 0.375, 0.31], ["Ge", 0.625, 0.625, 0.31], ["Ge", 0.875, 0.875, 0.31], ["Ge", 0.0, 0.0, 0.2657], ["Ge", 0.25, 0.25, 0.2657], ["Ge", 0.0, 0.5, 0.2657], ["Ge", 0.25, 0.75, 0.2657], ["Ge", 0.5, 0.0, 0.2657], ["Ge", 0.75, 0.25, 0.2657], ["Ge", 0.5, 0.5, 0.2657], ["Ge", 0.75, 0.75, 0.2657], ["Ge", 0.125, 0.375, 0.2214], ["Ge", 0.375, 0.125, 0.2214], ["Ge", 0.125, 0.875, 0.2214], ["Ge", 0.375, 0.625, 0.2214], ["Ge", 0.625, 0.375, 0.2214], ["Ge", 0.875, 0.125, 0.2214], ["Ge", 0.625, 0.875, 0.2214], ["Ge", 0.875, 0.625, 0.2214], ["Ge", 0.0, 0.25, 0.1771], ["Ge", 0.25, 0.0, 0.1771], ["Ge", 0.0, 0.75, 0.1771], ["Ge", 0.25, 0.5, 0.1771], ["Ge", 0.5, 0.25, 0.1771], ["Ge", 0.75, 0.0, 0.1771], ["Ge", 0.5, 0.75, 0.1771], ["Ge", 0.75, 0.5, 0.1771], ["Ge", 0.125, 0.125, 0.1328], ["Ge", 0.375, 0.375, 0.1328], ["Ge", 0.125, 0.625, 0.1328], ["Ge", 0.375, 0.875, 0.1328], ["Ge", 0.625, 0.125, 0.1328], ["Ge", 0.875, 0.375, 0.1328], ["Ge", 0.625, 0.625, 0.1328], ["Ge", 0.875, 0.875, 0.1328], ["Ge", 0.9943, 0.0048, 0.0869], ["Ge", 0.2455, 0.2536, 0.0876], ["Ge", 0.0023, 0.5022, 0.09], ["Ge", 0.2497, 0.7515, 0.0935], ["Ge", 0.5058, 0.9954, 0.0872], ["Ge", 0.7404, 0.2497, 0.0868], ["Ge", 0.4982, 0.4992, 0.0876], ["Ge", 0.7506, 0.7518, 0.0867], ["Ge", 0.1182, 0.3771, 0.0437], ["Ge", 0.3649, 0.1143, 0.0471], ["Ge", 0.1236, 0.8667, 0.0501], ["Ge", 0.3702, 0.6314, 0.0503], ["Ge", 0.6089, 0.3692, 0.0387], ["Ge", 0.8653, 0.1294, 0.0406], ["Ge", 0.6225, 0.866, 0.0392], ["Ge", 0.8787, 0.6236, 0.0447], ["Ge", 0.9455, 0.3041, 0.0051], ["Ge", 0.2691, 0.9629, 0.0054], ["Ge", 0.0351, 0.7239, 0.0011], ["Ge", 0.2429, 0.5177, 0.0066], ["Ge", 0.5096, 0.2442, 0.9778], ["Ge", 0.7171, 0.0228, 0.9972], ["Ge", 0.4723, 0.7519, 0.9991], ["Ge", 0.7845, 0.4643, 0.0063], ["O", 0.7548, 0.5468, 0.9613], ["O", 0.2575, 0.0883, 0.7403], ["Si", 0.9347, 0.1281, 0.8038], ["O", 0.0077, 0.8166, 0.957], ["Si", 0.2269, 0.5874, 0.6954], ["O", 0.2726, 0.9054, 0.6923], ["O", 0.525, 0.6036, 0.625], ["O", 0.3651, 0.1967, 0.96], ["O", 0.8833, 0.9494, 0.6231], ["O", 0.6731, 0.7597, 0.7206], ["O", 0.4303, 0.1561, 0.8825], ["O", 0.6454, 0.605, 0.4647], ["Si", 0.6703, 0.8655, 0.6869], ["O", 0.9357, 0.5698, 0.8162], ["O", 0.0066, 0.867, 0.6851], ["O", 0.76, 0.4148, 0.8221], ["O", 0.1142, 0.6711, 0.7008], ["O", 0.4858, 0.4583, 0.4858], ["Si", 0.1204, 0.8729, 0.5055], ["O", 0.0779, 0.6236, 0.8758], ["Si", 0.8529, 0.885, 0.8266], ["O", 0.9627, 0.0962, 0.6753], ["O", 0.3455, 0.9825, 0.5762], ["O", 0.6618, 0.0308, 0.6182], ["O", 0.2228, 0.9873, 0.8412], ["O", 0.797, 0.2143, 0.6289], ["Si", 0.6713, 0.1585, 0.6408], ["Si", 0.7103, 0.2851, 0.8121], ["O", 0.5451, 0.9267, 0.6847], ["O", 0.2117, 0.4014, 0.8062], ["Si", 0.9874, 0.7264, 0.6911], ["Si", 0.0305, 0.3688, 0.5879], ["O", 0.7403, 0.5813, 0.6128], ["O", 0.0453, 0.1388, 0.8357], ["O", 0.9578, 0.5599, 0.4939], ["O", 0.5899, 0.1127, 0.9887], ["O", 0.2941, 0.5939, 0.8846], ["Si", 0.7728, 0.7234, 0.7538], ["O", 0.7048, 0.8175, 0.6393], ["Si", 0.9228, 0.683, 0.517], ["O", 0.3426, 0.6528, 0.6763], ["O", 0.2494, 0.8157, 0.4976], ["O", 0.6054, 0.7588, 0.5696], ["Si", 0.223, 0.4016, 0.7572], ["Si", 0.9159, 0.291, 0.9088], ["O", 0.9171, 0.3119, 0.6897], ["O", 0.1757, 0.986, 0.9626], ["Si", 0.751, 0.92, 0.6081], ["O", 0.0194, 0.1715, 0.4816], ["O", 0.9394, 0.7861, 0.8474], ["O", 0.1404, 0.9009, 0.7679], ["Si", 0.792, 0.0381, 0.5314], ["Si", 0.8804, 0.5963, 0.6094], ["O", 0.3774, 0.8709, 0.9847], ["Y", 0.4487, 0.8305, 0.5437], ["O", 0.1275, 0.9709, 0.5423], ["O", 0.9338, 0.6692, 0.6485], ["O", 0.3745, 0.1723, 0.6744], ["Si", 0.9436, 0.6473, 0.8582], ["Si", 0.5916, 0.2338, 0.7253], ["O", 0.37, 0.3675, 0.6286], ["O", 0.3218, 0.3112, 0.7399], ["O", 0.167, 0.4058, 0.5857], ["Si", 0.1074, 0.8935, 0.9322], ["O", 0.0533, 0.9779, 0.8962], ["O", 0.7878, 0.9475, 0.6978], ["O", 0.0709, 0.9334, 0.46], ["O", 0.0032, 0.346, 0.8757], ["O", 0.7928, 0.9498, 0.8664], ["O", 0.9921, 0.3385, 0.5404], ["Si", 0.3271, 0.2175, 0.9101], ["O", 0.888, 0.1341, 0.5465], ["O", 0.3851, 0.8547, 0.4335], ["Si", 0.4548, 0.2833, 0.6546], ["O", 0.2586, 0.5312, 0.7398], ["Si", 0.2324, 0.8816, 0.8075], ["Si", 0.564, 0.1249, 0.5023], ["Si", 0.5628, 0.206, 0.887], ["Si", 0.7511, 0.5097, 0.9115], ["Si", 0.3949, 0.6585, 0.6292], ["O", 0.5591, 0.2987, 0.9277], ["O", 0.0195, 0.2548, 0.6179], ["O", 0.8478, 0.6006, 0.8908], ["Si", 0.3552, 0.1805, 0.7269], ["O", 0.8201, 0.2901, 0.4864], ["O", 0.5141, 0.9898, 0.4934], ["O", 0.7422, 0.5937, 0.7715], ["O", 0.3482, 0.4595, 0.9741], ["O", 0.6466, 0.098, 0.8977], ["O", 0.8943, 0.4205, 0.7574], ["O", 0.1044, 0.3603, 0.7335], ["Si", 0.2598, 0.4551, 0.6188], ["O", 0.1675, 0.617, 0.4567], ["O", 0.2497, 0.1878, 0.5601], ["O", 0.7718, 0.92, 0.5579], ["O", 0.8317, 0.0026, 0.484], ["O", 0.9483, 0.4716, 0.6066], ["O", 0.1933, 0.4834, 0.6622], ["O", 0.8117, 0.1872, 0.8201], ["Si", 0.548, 0.5791, 0.5022], ["Si", 0.7775, 0.0467, 0.903], ["O", 0.3924, 0.79, 0.6111], ["Si", 0.3206, 0.2108, 0.5159], ["O", 0.6229, 0.5219, 0.8934], ["O", 0.3463, 0.8971, 0.7765], ["O", 0.6056, 0.5451, 0.547], ["Si", 0.9238, 0.2178, 0.6526], ["O", 0.6692, 0.2815, 0.7634], ["O", 0.1364, 0.6163, 0.9821], ["Si", 0.6231, 0.6281, 0.5888], ["O", 0.1994, 0.8004, 0.9119], ["O", 0.6157, 0.167, 0.4574], ["O", 0.2219, 0.7577, 0.8313], ["O", 0.0311, 0.7744, 0.519], ["O", 0.6018, 0.2657, 0.8437], ["Si", 0.9709, 0.3191, 0.7361], ["O", 0.2913, 0.0746, 0.4998], ["O", 0.9901, 0.289, 0.9531], ["O", 0.82, 0.7513, 0.4914], ["O", 0.8705, 0.1549, 0.903], ["O", 0.5269, 0.3338, 0.6951], ["O", 0.2651, 0.3102, 0.4872], ["O", 0.2024, 0.1586, 0.8964], ["O", 0.9635, 0.1942, 0.7606], ["O", 0.4862, 0.1538, 0.7447], ["O", 0.7996, 0.3734, 0.9128], ["O", 0.4637, 0.2138, 0.5189], ["O", 0.8936, 0.6621, 0.565], ["Y", 0.4475, 0.5184, 0.9185], ["Si", 0.9113, 0.9645, 0.6725], ["O", 0.7797, 0.9828, 0.9488], ["O", 0.4538, 0.6846, 0.5027], ["O", 0.8995, 0.711, 0.7304], ["Si", 0.2481, 0.0458, 0.5486], ["Si", 0.2042, 0.6993, 0.8768], ["O", 0.6676, 0.1585, 0.6917], ["Si", 0.8326, 0.5006, 0.7916], ["Y", 0.3952, 0.9557, 0.6477], ["Si", 0.9294, 0.2375, 0.5143], ["O", 0.772, 0.8137, 0.7934], ["O", 0.3107, 0.5764, 0.5998], ["O", 0.3203, 0.3549, 0.8985], ["O", 0.5538, 0.2262, 0.624], ["Si", 0.2544, 0.9438, 0.7391], ["O", 0.498, 0.6714, 0.9555], ["O", 0.9144, 0.9877, 0.7993], ["Si", 0.1305, 0.0673, 0.8668], ["Y", 0.1676, 0.4303, 0.8673], ["O", 0.6689, 0.1109, 0.5346]]}, "definitions": "The barrier for holes is the channel's valence edge less the insulator's, and that for electrons is the insulator's conduction edge less the channel's. By our own rule, the glass's valence edge passes over one filled level for every 20 anions, which in oxides usually puts it 0.2 to 0.7 eV under the highest, and with nitrogen can put it further. Its conduction edge passes over up to as many empty levels that are spread over fewer than ten atoms.", "run_times": ["r²SCAN and HSE06 on the channel's crystal in our DFT code (8 atoms): 44 s on 16 vCPUs (Intel Xeon).", "melt, quench and vibrations of the glass with PET-MAD, 6 runs (115 atoms): 2,351 to 2,452 s each on 4 vCPUs (AMD EPYC).", "r²SCAN relaxation of the glass in our DFT code, 6 runs (115 atoms): 103 to 440 s each on 16 vCPUs (AMD EPYC).", "levels of the glass in our DFT code, once with HSE06 and twice with dielectric-dependent PBE0, 6 runs (115 atoms): 226 to 365 s each on 16 vCPUs (AMD EPYC).", "melt and quench of the insulator on the channel with PET-MAD, 10 runs (237 atoms): 557 to 1,557 s each on 16 vCPUs (AMD EPYC, Intel Xeon).", "r²SCAN relaxation of the stack in our DFT code, 10 runs (237 atoms): 223 to 497 s each on 16 vCPUs (AMD EPYC, Intel Xeon)."]}